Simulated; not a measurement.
{"formula": "Sb2Te2Se", "space_group": "R-3m", "property": "relaxed structure and ground state", "method": {"name": "vdW-DF2", "program": "VASP 6.6.1", "in_general": "The crystal is relaxed with density functional theory in VASP, a plane-wave PAW code, using vdW-DF2, a nonlocal van der Waals functional, with spin. DFT starts from a learned potential's guess (PET-MAD or PET-OMat) where that lies near the starting structure, and from the starting structure too where the guess goes far. A few collinear magnetic orders are tried wherever a moment survives, and the relaxation keeps the starting symmetry unless such an order lowers it. All this is at 0 K, for perfectly ordered crystals, without zero-point energy, spin–orbit coupling or a Hubbard U. VASP gives the energies, forces and stresses, and our own optimiser moves the atoms and the cell, with the stress corrected for the finite cutoff.", "caveats": ["Spin–orbit coupling, which is left out, may narrow or close this gap. In our tests on 257 tellurides, pooled over methods from PBE and r²SCAN to hybrids and G₀W₀, it took 0.2 eV off the gap in the median, and up to 0.6."]}, "values": {"volume_Å3_per_atom": 36.08, "density_g_per_cm3": 5.32, "formation_energy_eV_per_atom": -0.163, "band_gap_eV": 0.15, "least_direct_gap_eV": 0.15, "magnetic_order": "none"}, "structure": {"cell": {"a": 4.414, "c": 32.07}, "sites": [["Sb", "6c", 0, 0, 0.3923], ["Te", "6c", 0, 0, 0.2193], ["Se", "3a", 0, 0, 0]], "relaxed_in": "vdW-DF2", "starting_structure": "a measured one from the Crystallography Open Database", "before_relaxation": {"space_group": "R-3m", "cell": {"a": 4.188, "c": 29.937}, "sites": [["Sb", "6c", 0, 0, 0.3942], ["Te", "6c", 0, 0, 0.2146], ["Se", "3a", 0, 0, 0]]}}, "measured": ["Measured at 302 K: a = 4.188 Å and c = 29.937 Å (Anderson and Krause, Acta Crystallographica B, 1974; COD 9007591). The relaxed volume is 19.0% larger. In the measured cell, the relaxed fractional coordinates put every atom within 0.15 Å of its measured place."], "notes_on_the_results": {"notes": ["Relaxed Sb₂Te₂Se: space group R-3m, 5 atoms in the primitive cell, 36.08 Å³ per atom, 5.32 g/cm³", "Neighbours: Sb has 3 Te at 3.10 Å and 3 Se at 3.17 Å [SbTe₃Se₃ octahedron]. Te has 3 Sb at 3.10 Å. Se has 6 Sb at 3.17 Å.", "The strongest bonds, judged by their lengths, form layers, and the shortest contact between those is Te–Te at 4.23 Å.", "DFT ends in this structure both from the starting structure and from a learned potential's guess.", "Formation energy: −0.163 eV per atom, from rhombohedral Sb (space group R-3m), trigonal Te (space group P3_121) and trigonal Se (space group P3_121).", "Magnetism: no moments survive from a start with parallel spins.", "Band gap (vdW-DF2): 0.15 eV, direct, at Γ. Spin–orbit coupling, which is left out, may narrow or close this gap. In our tests on 257 tellurides, pooled over methods from PBE and r²SCAN to hybrids and G₀W₀, it took 0.2 eV off the gap in the median, and up to 0.6."]}, "run_times": {"this_calculation": ["VASP, vdW-DF2 single point, 2 runs (5 atoms, 49 k-points, spin-polarised, light settings): 27 to 34 s each on 16 vCPUs (Intel Xeon).", "The learned potential PET-OMat, finite-difference Hessian to precondition DFT's relaxation, 5 runs (5 atoms): 10 to 12 s each on 4 vCPUs (AMD EPYC), summing to 54 s.", "VASP, vdW-DF2 relaxation, 5 runs (5 atoms): from 63 s (64 k-points, 4 steps) to 2.2 min (50 k-points, 6 steps) on 16 vCPUs, summing to 8.8 min.", "VASP, vdW-DF2 single point with band energies (5 atoms, 121 k-points, bands at 100 k-points): 89 s on 16 vCPUs (AMD EPYC).", "Together these used 3.1 vCPU-hours."]}}